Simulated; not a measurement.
{"formula": "PrSiBO5", "space_group": "P3_1", "property": "refractive index and optical absorption", "method": {"name": "r²SCAN by independent particles, moved to HSE06's gap, without excitons, local fields, phonons or spin–orbit coupling", "program": "our DFT code", "known_error": "We have no test with 4f electrons held in the core, and in our tests on 54 other crystals with direct gaps over 1.2 eV, it missed the refractive index measured below the gap by 3% on average."}, "notes": ["The 4f electrons of Pr are held in the core, so every transition from or to them is missing, and the real crystal can absorb light below these onsets.", "The onsets share the error of HSE06's gap. In our tests on 19 crystals other than halides to which it gave over 6 eV, HSE06 missed the measured gap, mostly an edge of absorption, by 0.65 eV on average, and was usually too narrow.", "The remaining notes are on the crystal's structure and ground state.", "Pr is calculated as trivalent, with its 4f electrons held in the core, so their moment and levels are left out. Its PAW file is pslibrary's, regenerated with an added f projector that was set by agreement with VASP.", "Pr's filled 4f level can really lie above the anions' bands, and narrow the gap greatly.", "The gap in r²SCAN is usually too narrow, unless a real 4f level lies inside it."], "caution": "The crystal's structure or ground state is in some doubt; see the notes after the results.", "values": {"refractive_index_at_long_wavelengths": 1.75, "electronic_permittivity": 3.08, "refractive_index_at_589_nm": 1.77, "refractive_index_at_589_nm_by_polarisation": {"across c": 1.76, "along c": 1.79}, "birefringence_at_long_wavelengths": 0.022, "birefringence_at_589_nm": 0.024, "abbe_number": 67, "onset_of_direct_absorption_at_1_per_μm_eV": 7.46, "onset_above_band_gap_eV": 0.27, "onset_of_direct_absorption_at_10_per_μm_eV": 7.85, "direct_absorption_at_589_nm_per_μm": 0, "efficiency_of_an_ideal_solar_cell_0.5_μm_thick_by_direct_absorption_percent": 0.0}, "structure": {"cell": {"a": 6.869, "c": 6.656}, "sites": [["Pr", "3a", 0.0008, 0.4157, 0], ["Si", "3a", 0.0018, 0.4166, 0.4977], ["B", "3a", 0.1153, 0.0999, 0.3608], ["O", "3a", 0.0642, 0.0105, 0.562], ["O", "3a", 0.1391, 0.3305, 0.3496], ["O", "3a", 0.1477, 0.6021, 0.6633], ["O", "3a", 0.3494, 0.1546, 0.3076], ["O", "3a", 0.5268, 0.3924, 0.6691]], "relaxed_in": "r²SCAN", "starting_structure": "a guess, made by putting other elements into another crystal's structure, and relaxing or resizing it with learned potentials"}, "ground_state": {"method": "r²SCAN", "program": "our DFT code", "energy_above_hull_meV_per_atom": 0, "magnetic_order_without_4f_moments": "none"}, "notes_on_the_results": {"notes": ["Every transition is moved up by 1.15 eV, which makes the least direct gap 7.23 eV, as in HSE06. The band gap in HSE06 is 7.19 eV, and without phonons nothing is absorbed between the two.", "The transition across r²SCAN's least direct gap, at Γ, is weak: its Kane energy 2|p|²/m is 0.01 eV, as a mean over polarisations (0.00 across c and 0.03 along c). The first transition at that point whose mean Kane energy is 1 eV or more lies 0.57 eV higher.", "Some polarisation reaches 1 per μm at 7.32 eV, and at 7.61 eV all of them do, a spread of 0.28 eV. By axis, it is first reached at 7.61 eV across c and 7.32 eV along c. In between, the strongest absorption falls back to 1.5 per μm, at 7.56 eV.", "Up to 14 eV, the mean ε₂, smoothed by 0.1 eV, has peaks of 4.3 at 9.7 eV and 4.1 at 10.7 eV.", "The remaining notes are on the crystal's structure and ground state.", "Learned potentials relaxed some other structures of this formula and put them higher, and DFT didn't calculate them, so one may still be lower."]}, "run_times": {"this_property": ["Our DFT code, HSE06 single point with band energies (24 atoms, 3×3×3 k-mesh, bands at 4 k-points): 56 s on 16 vCPUs (AMD EPYC).", "Our DFT code, r²SCAN single point with independent-particle optics (24 atoms, 80 k-points, 154 bands, k·p interpolation between the k-points): 1.9 min on 4 vCPUs (Intel Xeon).", "Our DFT code, r²SCAN single point with independent-particle optics (24 atoms, 80 k-points, 1 k-point for the optics, 60 empty bands): 62 s on 4 vCPUs (Intel Xeon).", "Together these used 27 vCPU-minutes."]}}